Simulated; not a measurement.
{"formula": "Rb2IrCl4F2", "space_group": "C2/m", "property": "effective masses", "method": {"name": "r²SCAN+rVV10 without spin–orbit coupling or phonons, as the bare bands' conductivity masses, averaged over each edge's carriers at 300 K", "program": "The DFT code and BoltzTraP2 26.3.1"}, "notes": ["A carrier's mass is the harmonic mean over directions.", "The distance to the next band is the least at one k-point, among the states within 0.1 eV of the edge.", "A density-of-states mass is that of one band with both spins which would hold as many carriers.", "Spin–orbit coupling on its heavy atoms can change the masses markedly.", "The moments are held in their order, which a real crystal may have lost at 300 K. Another order, even of nearly the same energy, can halve or double a heavy mass.", "Values are capped at 50 mₑ. A heavier mass is only rough, and the interpolation's noise can make it far too light.", "Coordinates of k are in the reciprocal axes of the conventional cell.", "The remaining notes are on the crystal's structure and ground state.", "Without a U, the gap in r²SCAN+rVV10 of a compound with moments on an open d shell can be several times too narrow.", "The magnetic orders were compared without spin–orbit coupling, which is strong on Ir, and can change which is lowest.", "r²SCAN+rVV10 can choose the wrong magnetic order, or give one to a crystal that really has none."], "caution": "Some of these results are doubtful; see the notes after them.", "values": {"electron_mass_mₑ": 7.3, "electron_masses_by_direction_mₑ": {"at 2° from a": 4.0, "along b": 6.6, "at 2° from the normal to the ab plane": "over 50"}, "electron_density_of_states_mass_mₑ": 4.6, "effective_density_of_conduction_states_at_300_K_per_cm3": 2.5e+20, "conduction_bottom_at": "zone-boundary point k = (0, 0, 0.5)", "distance_to_the_next_conduction_band_of_its_spin_eV": 1.97, "distance_to_the_conduction_bottom_of_the_other_spin_eV": 1.78, "hole_mass_mₑ": 5.7, "hole_masses_by_direction_mₑ": {"along b": 4.3, "at 12° from a": 4.8, "at 12° from the normal to the ab plane": 11}, "hole_density_of_states_mass_mₑ": 3.2, "effective_density_of_valence_states_at_300_K_per_cm3": 1.4e+20, "valence_top_at": "zone-boundary point k = (1, 0, 0)", "distance_to_the_next_valence_band_of_its_spin_eV": 0.3, "distance_to_the_valence_top_of_the_other_spin_eV": 0.27}, "structure": {"cell": {"a": 11.464, "b": 6.818, "c": 6.922, "beta": 126.6}, "sites": [["Rb", "4i", 0.2494, 0, 0.7071], ["Ir", "2a", 0, 0, 0], ["Cl", "8j", 0.0278, 0.2406, 0.7915], ["F", "4i", 0.2075, 0, 0.2549]], "relaxed_in": "r²SCAN+rVV10", "starting_structure": "a calculated one from the Alexandria database"}, "ground_state": {"method": "r²SCAN+rVV10", "program": "dft", "energy_above_hull_meV_per_atom": 28, "magnetic_order": "ferromagnetic", "kind_of_order_is_decided_in_this_method": false}, "notes_on_the_results": {"notes": ["Electrons, whose edge lies at the zone-boundary point k = (0, 0, 0.5): 4.03 mₑ at 2° from a, 6.59 along b and 72 at 2° from the normal to the ab plane, with a harmonic mean of 7.25. Their density-of-states mass, that of one band with both spins which would hold as many carriers as all their valleys do, is 4.64 mₑ. At the edge's own wavevector, the next band of its spin lies 2.61 eV higher. Among the states within 0.1 eV of the edge, that vertical distance falls to about 1.97 eV. The other spin's edge lies about 1.78 eV higher.", "The gap of these bands, 0.26 eV, is well under HSE06's, 1.63, so their edges may be other states than the real ones, or have other shapes.", "The remaining notes are on the crystal's structure and ground state.", "The magnetic order is undecided, since the lowest states are too close to rank with confidence.", "The gap depends on the order: in r²SCAN+rVV10 and on the same k-points, another state, with opposed spins and no net moment, has a gap that is 0.12 eV wider."], "on_the_method": {"known_error": "We have no test on magnets or on bands as narrow as its electrons' and holes', whose masses depend strongly on the functional, and whose real carriers often hop as small polarons."}}, "run_times": {"this_property": ["r²SCAN+rVV10 single point with band energies, 4 runs (9 atoms, 192 k-points, spin-polarised): from 16 s (bands at 320 k-points) to 37 s (bands at 297 k-points) on 16 vCPUs, summing to 1.8 min.", "BoltzTraP2, band interpolation and Boltzmann transport (9 atoms, 5 bands, 325 irreducible k-points): 6 s on 4 vCPUs (AMD EPYC).", "Together these used 29 vCPU-minutes."]}}